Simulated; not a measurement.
{"formula": "Bi5O2S5", "space_group": "C2/m", "property": "Bader charges", "method": {"name": "r²SCAN, with Bader's analysis of the density", "program": "our DFT code", "known_error": "In our tests on over 100 crystals, our DFT code's and VASP's mean charges of an element differed by 0.01 e in the median, and by about 0.3 e at most, in perchlorates, where our DFT code's match a calculation with all the electrons."}, "notes": ["Sites are numbered by element in the order of the structure's list, and are given only where an element's atoms differ by 0.05 e or more.", "A Bader charge is not an oxidation state: in a salt it's usually smaller, and in an alloy it also counts how the atoms share the space.", "Our own script averages the atoms' charges, and gives any maximum of the density on a bond between two like atoms of a non-metal or metalloid to those atoms.", "Electrons between the atoms, as in an electride, count as an atom's unless the density has a maximum there.", "The values leave out spin–orbit coupling."], "values": {"mean_charges_e": {"Bi": 1.44, "O": -1.22, "S": -0.95}, "charges_of_unlike_sites_e": {"Bi1": 1.49, "Bi2": 1.41, "Bi3": 1.44, "S1": -1.02, "S2": -0.93, "S3": -0.93}, "mean_basin_volumes_Å3": {"Bi": 22.4, "O": 15.4, "S": 26.6}}, "structure": {"cell": {"a": 12.919, "b": 3.981, "c": 11.308, "beta": 108.56}, "sites": [["Bi", "2a", 0, 0, 0], ["Bi", "4i", 0.1134, 0, 0.4062], ["Bi", "4i", 0.3567, 0, 0.1875], ["O", "4i", 0.0453, 0, 0.8041], ["S", "2d", 0, 0.5, 0.5], ["S", "4i", 0.2573, 0, 0.6422], ["S", "4i", 0.3387, 0, 0.9476]], "relaxed_in": "r²SCAN", "starting_structure": "a calculated one from the Alexandria database"}, "ground_state": {"method": "r²SCAN", "program": "our DFT code", "energy_above_hull_meV_per_atom": 134, "magnetic_order": "none"}, "run_times": {"this_property": ["Our DFT code, r²SCAN single point with Bader charges (12 atoms, 400 k-points): 18 s on 16 vCPUs (AMD EPYC)."]}}